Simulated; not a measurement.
{"formula": "TiTaCAs", "space_group": "P-3m1", "property": "optical response and colour of a metal", "method": {"name": "r²SCAN", "program": "dft", "known_error": "In our tests on 21 metals, its reflectance near 633 nm missed the measured one by 4 percentage points in the median, but by 19 to 28 in copper, TiN and AuAl₂, and in an earlier test by 38 in VN."}, "notes": ["The spectrum is that of independent particles, without local fields or spin–orbit coupling. The free electrons' damping isn't calculated, but taken as 0.1 eV. The transitions between bands are smeared by 0.1 eV, and their lifetimes, which would smooth peaks and dips, are left out.", "A reflectance is a flat surface's at normal incidence, and the colour is that of its mirror reflection in daylight. They and ε are means over polarisations. The film is free-standing and has that mean ε, and the sunlight is AM1.5G. The sphere is far smaller than the wavelength, and a value for a range is a mean over photon energy.", "The lowest plasmon is taken as the first energy at which ε₁ rises through zero with an ε₂ under 2, or under 5 if that zero is sharp. The strongest peak of energy loss can lie far higher. Over 8 eV ε₁ often grazes zero, so the plasmon can be many eV wide, and another zero could have counted. Its energy hasn't been tested against measurement."], "values": {"unscreened_plasma_energy_of_free_electrons_eV": 2.78, "polarisation_of_plasmon_and_onset": "none, as they are those of the mean ε", "lowest_plasmon_eV": 21.48, "interband_onset_eV": null, "reflectance_percent": {"450 nm": 47, "550 nm": 48, "633 nm": 51, "650 nm": 52}, "permittivity_at_633_nm": {"ε1": 2.1, "ε2": 19}, "interband_ε2": {"0.5 eV": 67, "0.75 eV": 54, "1 eV": 40, "1.25 eV": 31, "1.5 eV": 26, "2 eV": 19, "3 eV": 15, "5 eV": 11}, "colour_CIELAB": {"L*": 75, "a*": 2, "b*": 2, "C*": 3}, "sunlight_absorbed_by_an_opaque_piece_percent": 45, "daylight_through_a_10_nm_film_percent": 26, "width_of_hyperbolic_range_eV": 0.0, "absorption_of_a_small_sphere_in_water_um2_per_um3": {"400 to 700 nm": 13, "700 to 1350 nm": 5.0}, "mean_interband_ε2_from_800_to_2500_nm": 42}, "structure": {"cell": {"a": 3.278, "c": 11.803}, "sites": [["Ti", "2d", "1/3", "2/3", 0.0941], ["Ta", "2d", "1/3", "2/3", 0.4029], ["C", "1a", 0, 0, 0], ["C", "1b", 0, 0, 0.5], ["As", "2d", "1/3", "2/3", 0.7531]], "relaxed_in": "r²SCAN", "starting_structure": "a calculated one from the Open Quantum Materials Database"}, "ground_state": {"method": "r²SCAN", "program": "dft", "energy_above_hull_meV_per_atom": 25, "magnetic_order": "none"}, "notes_on_the_results": {"notes": ["The mean ε₁ first rises through zero at 0.33 eV, but with an ε₂ of 94 that is too damped to count as a plasmon. The lowest zero that is sharp, or has little loss, is the plasmon at 21.48 eV.", "The mean ε₂ of the transitions between bands is already over 1 at 0.3 eV, the lowest energy that is looked at, so no onset is given. A clear window, in which it stays under 1 just above the plasmon, is looked for only where the plasmon lies under 5 eV.", "At 633 nm, depending on the polarisation, it reflects 49% across c and 55% along c, a contrast of 6 points.", "The absorption of a small sphere of it in water has no strong, clear peak between 0.5 and 5 eV, but rises to 43 μm² per μm³ by 5 eV. The sphere's plasmon needs ε₁ near −3.5 and a small ε₂.", "From 4.62 eV to 5.45 eV, ε₁ is negative for one polarisation and positive for another, and that is the widest of several such stretches. But to count as hyperbolic it has to be larger in size than ε₂ in both, and no such range is 0.05 eV wide. Within that stretch it comes nearest at 5.24 eV, where ε is −2.1 + 11i across c and 1.5 + 11i along c.", "The remaining notes are on the crystal's structure and ground state.", "The crystal lies 25 meV per atom above another structure of this formula, one from OQMD in space group P6_3mc."]}, "run_times": {"this_property": ["r²SCAN single point with independent-particle optics (8 atoms, 676 k-points, 100 bands, k·p interpolation between the k-points): 90 s on 4 vCPUs (Intel Xeon)."]}}